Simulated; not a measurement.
{"formula": "Cu2InAlS4", "space_group": "I-42m", "property": "surface energy and band edges", "of": {"face": "(1 0 2)", "termination": "S, with Cu2InAlS2 at 0.11 Å beneath it as cut"}, "method": {"name": "r²SCAN on a slab, with HSE06 for the band edges that are marked so", "program": "dft", "known_error": "In our tests on ten faces, ionisation energies were on average 0.4 eV off in HSE06 and 0.8 in r²SCAN, and up to 1.1 and 1.7 too low (MgO), and seven faces' affinities 0.3 and 0.4 eV off on average, and up to 0.9 and 1.2; the surface energy is untested."}, "notes": ["The cut breaks 4.8 Cu–S (2.31 Å), 2.4 Al–S (2.27 Å) and 2.4 In–S (2.49 Å) bonds per nm², for the two new faces together.", "The slab is bare and stoichiometric. A learned potential (PET-OMat) chose its cut and starting positions, from which r²SCAN relaxed it, with its middle held. A reconstruction may have been missed.", "The remaining notes are on the crystal's structure and ground state.", "r²SCAN puts Cu's and Ag's filled d levels too high, so such a compound's gap is typically 0.6 to 1.1 eV too narrow, and can close."], "values": {"surface_energy_J_per_m2": 0.58, "ionisation_energy_eV": 5.34, "electron_affinity_eV": 4.45, "ionisation_energy_hse06_eV": 6.05, "electron_affinity_hse06_eV": 4.28, "gap_at_face_eV": 0.89, "tensile_surface_stress_averaged_over_directions_N_per_m": 0.2, "outer_atoms_move_out_from_slab_middle_A": {"S": -0.01}}, "structure": {"cell": {"a": 5.416, "c": 10.739}, "sites": [["Cu", "4d", 0, 0.5, 0.25], ["In", "2a", 0, 0, 0], ["Al", "2b", 0, 0, 0.5], ["S", "8i", 0.2325, 0.2325, 0.3689]], "relaxed_in": "r²SCAN", "starting_structure": "a calculated one from the Alexandria database", "slab": {"atoms": 72, "thickness_A": 17.2, "surface_cell": {"a": 5.42, "b": 15.25, "gamma": 90.0}}}, "ground_state": {"method": "r²SCAN", "program": "dft", "energy_above_hull_meV_per_atom": 4, "magnetic_order": "none"}, "run_times": {"this_property": ["The learned potential PET-OMat, first guess at the structure, which DFT may not use (8 atoms): 8 s on 4 vCPUs (AMD EPYC).", "The learned potential PET-OMat, screening and relaxations of candidate slabs, 3 runs (at most 128 atoms): from 52 s (1 face) to 5.0 min (13 faces) on 16 vCPUs, summing to 7.2 min.", "r²SCAN relaxation in a fixed cell, 6 runs (cell with vacuum): from 17 s (32 atoms, 25 k-points, 2 steps) to 82 s (72 atoms, 10 k-points, 6 steps) on 16 vCPUs (AMD EPYC), summing to 3.9 min.", "r²SCAN single point, 6 runs: from 18 s (8 atoms, 252 k-points) to 47 s (24 atoms, 36 k-points, cell with vacuum) on 4 vCPUs (AMD EPYC), summing to 2.6 min.", "r²SCAN single point, 6 runs (cell with vacuum): from 19 s (32 atoms, 18 k-points) to 81 s (72 atoms, 12 k-points) on 16 vCPUs (AMD EPYC), summing to 4.0 min.", "r²SCAN single point with band energies, 3 runs (cell with vacuum): from 38 s (32 atoms, 36 k-points, bands at 28 k-points) to 2.7 min (72 atoms, 12 k-points, bands at 18 k-points) on 16 vCPUs, summing to 5.1 min.", "r²SCAN single point with band energies, 2 runs (8 atoms, bands at 1 k-point): 7 s (5×5×5 k-mesh) and 7 s (147 k-points) on 4 vCPUs (AMD EPYC).", "HSE06 single point with band energies (8 atoms, 5×5×5 k-mesh, bands at 1 k-point): 26 s on 16 vCPUs (AMD EPYC).", "HSE06 single point, 3 runs (cell with vacuum): from 3.3 min (24 atoms, 9 k-points) to 2.0 h (48 atoms, 6 k-points) on 16 vCPUs (AMD EPYC), summing to 2.2 h.", "Together these used 41 vCPU-hours.", "These runs were for 3 cuts of its faces together."]}}